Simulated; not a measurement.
{"formula": "GaAl3N4", "space_group": "Pmn2_1", "property": "point defect", "of": {"defect": "interstitial Al"}, "method": {"name": "r²SCAN supercell at one k-point, searched from several starting structures in PBEsol, corrected for its size, and set against HSE06's band edges", "program": "VASP 6.6.1, with our DFT code for the band edges and the permittivity, and pydefect 0.10.1 for the correction", "known_error": "This sort of defect wasn't checked systematically, but donors' levels deeper than 0.1 eV were 0.4 eV from measured ones on average, and anion vacancies' 0.6 eV; formation energies were 0.5 eV off for Schottky and Frenkel pairs, nearly all in halides, and a like calculation of neutral oxygen vacancies was 0.8 eV off."}, "notes": ["Charges from +3 to −3 were calculated, in a supercell of 64 atoms whose images lie 9.7 Å apart. There, at one mean-value k-point, away from Γ, VASP relaxed 16 defect structures with PBEsol, and then, with r²SCAN, the best at each charge that the defect held. A relaxation stops, often at its first step in the second functional, once it is predicted to gain under 4 meV more in the first or 8 meV in the second, and that gain is counted. One that runs out of steps may have up to 50 meV left. The size correction (after Kumagai and Oba) uses a static permittivity of 8.1 to 9.4 by axis.", "The remaining notes are on the crystal's structure and ground state.", "The gap in r²SCAN is typically 20 to 30% too narrow, by our tests."], "caution": "Some of these results are doubtful; see the notes after them.", "values": {"host_band_gap_eV": 4.96, "stable_charges": [3, 1, 0, -1], "further_charges_may_be_stable": true, "transition_levels": [{"charges": "+3/+1", "above_valence_band_eV": 3.21, "below_conduction_band_eV": 1.75}, {"charges": "+1/0", "above_valence_band_eV": 4.2, "below_conduction_band_eV": 0.77}, {"charges": "0/-1", "above_valence_band_eV": 4.7, "below_conduction_band_eV": 0.26}], "formation_energy_with_fermi_level_at_valence_band_top_eV": {"+3": -0.18, "+2": 3.12, "+1": 6.25, "0": 10.45, "-1": 15.15, "-2": 20.33}, "formation_energy_with_fermi_level_in_mid_gap_eV": 7.27, "growth_for_these_energies": {"favours_the_defect": "most", "chemical_potentials_from_elements_at_0_K_eV": {"Al": -1.96}, "in_equilibrium_with": ["elemental Ga", "solid AlN from the Materials Project"]}, "opposite_growth": {"chemical_potentials_from_elements_at_0_K_eV": {"Al": -2.23}, "in_equilibrium_with": ["N₂ gas at 1000 K and 1 bar", "solid GaN from the Materials Project"], "adds_to_formation_energy_eV": 0.28}, "unpaired_electrons": {"+3": 0, "+1": 0, "0": 1, "-1": 0}, "capture_of_a_carrier": {"charge_before": 1, "captures": "hole", "zero_phonon_line_eV": 3.13, "relaxation_energy_eV": 1.09, "mean_phonon_energy_meV": 64, "huang_rhys_factor": 17.1, "classical_barrier_to_nonradiative_capture_eV": 0.95, "emission_peak_if_radiative_eV": 2.04, "emission_width_at_300_K_eV": 0.68}}, "structure": {"cell": {"a": 6.248, "b": 5.41, "c": 5.039}, "sites": [["Ga", "2a", 0, 0.1661, 0], ["Al", "2a", 0, 0.8314, 0.4996], ["Al", "4b", 0.2499, 0.3339, 0.4995], ["N", "2a", 0, 0.1651, 0.3899], ["N", "2a", 0, 0.8248, 0.876], ["N", "4b", 0.2444, 0.6631, 0.3758]], "relaxed_in": "r²SCAN", "starting_structure": "a calculated one from the Alexandria database"}, "ground_state": {"method": "r²SCAN", "program": "our DFT code", "energy_above_hull_meV_per_atom": 2, "magnetic_order": "none"}, "notes_on_the_results": {"notes": ["Aligned by the mean electrostatic potential, HSE06's valence-band top lies 0.64 eV below r²SCAN's, and its conduction-band bottom 0.12 eV above r²SCAN's, whose gap is 4.20 eV with the supercell's settings. Unless it is said below, a deep level stays put while those edges move, so its depth changes by that edge's shift.", "The level (+3/+1) takes more than one electron at once, but there the charge +2 lies 0.09 eV higher, so near that a negative U isn't shown.", "At a charge of +3, it has 6 N at 1.92 to 2.27 Å, 1 Ga at 2.31 Å and 2 Al at 2.32 Å. At a charge of +1, it has 3 N at 1.84 to 1.92 Å. At a charge of 0, with one unpaired electron and 74% of the atoms' spin on one Al, one Ga and four N, it has 3 N at 1.90 to 2.15 Å and 1 Ga at 2.19 Å. At a charge of −1, it has 3 N at 1.95 to 2.06 Å and 1 Ga at 2.23 Å.", "These energies put the crystal 2 meV per atom above its competing phases of other formulas, which is within the functional's error, so it is taken as level with them, which narrows the chemical potentials' range or fixes them. From its element at 0 K, whatever else that would form, it costs 1.96 eV less.", "At a charge of +1 the defect can capture a hole from the valence-band top, which frees 3.13 eV. The atoms then move, by 2.5 amu^½ Å in mass-weighted distance, and give 1.09 eV to phonons, so the emission peaks at 2.04 eV. Of that relaxation, 0.24 eV is the correction for the cell's size, mostly for the ions' polarisation beyond it. The motion and its forces are only those within the cell. By the forces that set off that motion, the phonons' mean energy is 64 meV, and so the Huang–Rhys factor is 17. That makes the band 0.62 eV wide at half its height in the cold, and 0.68 eV at 300 K. The two states' parabolas cross 0.95 eV up, which is the classical barrier to capture without light. Any error in HSE06's gap passes into these energies. This capture is at the level (+2/+1), 3.13 eV above the valence-band top and 1.84 eV below the conduction-band bottom. That isn't among the levels above, since the state at a charge of +2 misses being stable by 0.09 eV where it comes nearest. In that state, with one unpaired electron and 82% of the atoms' spin on one Al, three N and one Ga, it has 3 N at 1.83 to 1.89 Å. Stiff modes rule the phonons' mean energy, so the Huang–Rhys factor is a lower bound. In our tests in GaN, this method's emission peaks were 0.15 to 0.9 eV too low.", "With the Fermi level at the valence-band top, the formation energy is 26.10 eV at a charge of −3. By these runs that charge is never stable, and in a larger cell the defect may not keep it.", "N₂ is taken as no richer than at 1000 K and 1 bar, and all else is at 0 K. With the Fermi level less than 0.06 eV above the valence-band top its energy is below zero, so it would form until it had pushed the Fermi level back.", "The size correction reaches 3.0 eV, so the energy at a charge of +3 and +2 is less sure. Each charge's spin was chosen in PBEsol, at a k-point that splits degenerate levels, so a higher one may be the true one. Only its likeliest places were calculated, so a lower one may have been missed. Only the nearest neighbours are listed, so longer bonds may be left out. HSE06 often makes so wide a gap too narrow, by a few tenths of an eV or, in the widest, by over 2 eV, so levels may lie further from one edge or both than is given, and one just inside the true gap may be missed. The edges' error also passes into the formation energies of charged states, and of those with a shallow or localised carrier."]}, "run_times": {"this_property": ["Our DFT code, r²SCAN single point (16 atoms, 54 k-points): 5 s on 4 vCPUs (AMD EPYC).", "Our DFT code, HSE06 single point (16 atoms, 36 k-points): 19 s on 16 vCPUs (AMD EPYC).", "Our DFT code, r²SCAN single point with band energies (16 atoms, 108 k-points, bands at 4 k-points): 7 s on 4 vCPUs (AMD EPYC).", "Our DFT code, r²SCAN DFPT Γ-point phonons, permittivity and Born charges with their ground state (16 atoms, 54 k-points, further k-points of its own for the field's response): 25 s on 16 vCPUs (AMD EPYC).", "pydefect, finite-size charge corrections, 22 runs: 2 to 3 s each on 4 vCPUs (AMD EPYC), summing to 56 s.", "Its runs, timed or not, include those on the perfect crystal, and any on an element, but not those behind its hull of competing phases."]}}